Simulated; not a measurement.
{"formula": "PrV2O6(IO3)", "space_group": "Pbcm", "property": "Bader charges", "method": {"name": "r²SCAN, with Bader's analysis of the density", "program": "our DFT code", "known_error": "In our tests on ten compounds of lanthanides with 4f in the core, our DFT code's charge on the lanthanide was 0.03 to 0.08 e higher than VASP's, and no other element's differed by more."}, "notes": ["Sites are numbered by element in the order of the structure's list, and are given only where an element's atoms differ by 0.05 e or more.", "A Bader charge is not an oxidation state: in a salt it's usually smaller, and in an alloy it also counts how the atoms share the space.", "Our own script averages the atoms' charges, and gives any maximum of the density on a bond between two like atoms of a non-metal or metalloid to those atoms.", "The values leave out spin–orbit coupling.", "The remaining notes are on the crystal's structure and ground state.", "Pr is calculated as trivalent, with its 4f electrons held in the core, so their moment and levels are left out. Its PAW file is pslibrary's, regenerated with an added f projector that was set by agreement with VASP.", "Pr's filled 4f level can really lie above the anions' bands, and narrow the gap greatly.", "The gap in r²SCAN is usually too narrow, unless a real 4f level lies inside it.", "The ground state's values with spin–orbit coupling are our DFT code's without it, plus the changes that VASP finds in r²SCAN, since our DFT code can't add it with our PAW files that hold 4f electrons in the core."], "structure": {"cell": {"a": 7.063, "b": 14.537, "c": 7.247}, "sites": [["Pr", "4d", 0.149, 0.0481, 0.25], ["V", "4c", 0.4667, 0.25, 0], ["V", "4d", 0.181, 0.7716, 0.25], ["I", "4d", 0.2969, 0.4438, 0.25], ["O", "4c", 0.7402, 0.25, 0], ["O", "4d", 0.0114, 0.695, 0.25], ["O", "4d", 0.0843, 0.8746, 0.25], ["O", "4d", 0.4668, 0.7782, 0.25], ["O", "4d", 0.4763, 0.9982, 0.25], ["O", "8e", 0.1746, 0.51, 0.0712], ["O", "8e", 0.3337, 0.1587, 0.0435]], "relaxed_in": "r²SCAN", "starting_structure": "a measured one from the Crystallography Open Database"}, "values": {"mean_charges_e": {"Pr": 2.38, "V": 2.3, "I": 2.75, "O": -1.08}, "charges_of_unlike_sites_e": {"O1": -1.14, "O2": -0.94, "O3": -0.97, "O4": -1.16, "O5": -1.16, "O6": -1.19, "O7": -0.99}, "mean_basin_volumes_Å3": {"Pr": 16.6, "V": 7.2, "I": 15.2, "O": 15.5}}, "ground_state": {"method": "r²SCAN", "program": "our DFT code", "energy_above_hull_meV_per_atom": 0, "magnetic_order_without_4f_moments": "none"}, "run_times": {"this_property": ["Our DFT code, r²SCAN single point with Bader charges (52 atoms, 60 k-points): 43 s on 16 vCPUs (AMD EPYC)."]}}